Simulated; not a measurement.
{"molecule": "IrOF3", "what": "How trifluorooxoiridium ionises, takes up an electron and breaks into ions, in the gas", "formula": "F3IrO", "about": "Each species is calculated as one molecule in vacuum, in its lowest form found. Molecules are chosen to fill series, and some have never been made.", "series": ["The ions of MOF3, in the gas", "The ions of Ir(O)X3, in the gas", "The ions of IrOFₙ, in the gas", "Ions by the loss of O from MOF3, in the gas", "Ions by the loss of O from Ir(O)X3, in the gas", "Ions by the loss of O from IrOFₙ, in the gas", "Ions by the loss of F from MOF3, in the gas", "Ions by the loss of X from Ir(O)X3, in the gas", "Ions by the loss of F from IrOFₙ, in the gas"], "method": {"program": "PySCF 2.15.1, with density fitting. Our own code converges most of its orbitals, by direct minimisation, moves the atoms, and does some of its sums in a faster order.", "structures": "Relaxed in ωB97X-D3(BJ) and def2-TZVP (def2-SVP on C and H past 12 atoms), with core potentials beyond Kr, and with diffuse s and p functions for an anion. Differences of its forces gave the harmonic vibrations. Hirshfeld's charges and spins rest on spherical, spin-restricted Hartree–Fock atoms in their ground configurations, with fractional fillings.", "search": "A neutral's shapes, conformers and spins were searched with the learned potential OrbMol-v2, and then with DFT. Each ion was relaxed in its likely spins, first in def2-SVP, from the neutral's structure, from forms that the potential proposed and, with up to 8 atoms, from stretched and bent ones. It's the lowest form that any start reached, even if its bonds changed. Other isomers weren't searched for, and may lie lower.", "energies": "Differences of single points on those structures, with all electrons and scalar relativity (X2C), in x2c-TZVPPall with diffuse s, p and d functions (on H, x2c-TZVPall with a diffuse s). Each electronic state is the lowest found in ωB97X-D3(BJ), and the other methods start from it. Open shells are unrestricted, and so is a singlet where that was found to lower it. The main method is ωB97M-V, whose VV10 term is added after convergence, and B2GP-PLYP is a double hybrid. Each species has the spin that is lowest in ωB97M-V, unless all three other functionals put another lower. PBE0, and r²SCAN more so, tend to spread a hole or an extra electron too widely, which makes such ions too stable. An anion counts only if it holds its electron, in ωB97M-V and at its own structure, since the energy of one that doesn't depends on the basis.", "CCSD(T)": "On BHandHLYP's determinant of the same state, in x2c-QZVPPall with diffuse s to f functions (on H, x2c-TZVPPall with diffuse s and p). The empty orbitals are cut to the natural ones with fillings over about 10⁻⁴, and MP2 adds the rest. The valence is correlated, with the outer core of groups 1 to 12 and the filled d shell of groups 13 and 14. It isn't extrapolated to a complete basis.", "shared_terms": "Every method's value includes the same spin–orbit shift, from two-component X2C with Boettger's screening, in a split-valence basis, with 30% exact and 70% non-collinear Slater exchange, whose spin part is scaled where a transition metal's spin would otherwise change. In tests that scaling itself lowered a state by up to 0.14 eV (2% of an ionisation energy), and which states had it isn't recorded. The shift can also miss much of a degenerate level's lowering, which matters most in small radicals of heavy metals. Adiabatic values and thresholds are for 0 K, with the same unscaled zero-point energies. Vertical ones have none. An affinity is positive where the anion lies below the neutral.", "neutrals_whose_search_was_refined_in_PBE0-D3(BJ)_in_dft": ["IrF3"]}, "checks_against_measurements": ["On 24 measured vertical ionisation energies of transition metals' compounds (d⁰ and d¹⁰ halides and oxides, metallocenes and two carbonyls), ωB97M-V is off by a mean of 0.22 eV (2.3%), which passes the limit of 5% that was set beforehand, as do its trends. It had no case like this one, so this counts as unchecked.", "On 23 measured adiabatic ionisation energies of transition metals' compounds (small oxides, carbonyls, Cp compounds and three monofluorides), ωB97M-V is off by a mean of 0.22 eV (2.9%), which passes the limit of 5% that was set beforehand, as do its trends. It had no case like this one, so this counts as unchecked.", "On 36 measured adiabatic electron affinities of transition metals' compounds (mostly oxides and carbonyls, with only two halides), ωB97M-V is off by a mean of 0.20 eV (9.8%), which passes the limit of 12% that was set beforehand, as do its trends. It had no case like this one, so this counts as unchecked.", "On 14 measured vertical detachment energies (two thirds of them of metal halides' closed-shell anions), ωB97M-V is off by a mean of 0.13 eV (2.7%), but that is too few to judge. It gave no value for 1 more. Its mean signed error is -2.0%, and its largest is 0.22 eV. Its differences between related molecules are 17% off, and 5 of the 5 that are clearly not zero have the right sign. The other methods' mean errors are PBE0-D3(BJ) 11.1% on 14, r²SCAN-D4 15.0% on 14, B2GP-PLYP-D3(BJ) 5.4% on 14, CCSD(T) 1.2% on 14.", "On 16 measured thresholds of dissociative ionisation (of halomethanes, three hydrides and three carbonyls), ωB97M-V is off by a mean of 0.25 eV (2.1%), which passes the limit of 3% that was set beforehand, as do its trends. It had no case like this one, so this counts as unchecked.", "Vertical affinities and the other thresholds have no check of their own."], "check_of_the_search": "120 of these molecules, of up to 25 atoms, were drawn at random and calculated again from other starts, with twice the search. Of 63 main-group ones, 59 kept their ionisation energies and adiabatic affinity within 0.05 eV (about 0.5% of an ionisation energy), and in 1 a value changed by over 0.2 eV or only one search found the ion. Of 57 with a transition metal, 54 kept their ionisation energies and adiabatic affinity within 0.05 eV (about 0.5% of an ionisation energy), and in none a value changed by over 0.2 eV or only one search found the ion.", "check_in_a_second_code": "Psi4 1.11 repeated ωB97M-V's single points for 56 small molecules drawn at random, from its own first guess and with no search for the electronic state. Of 99 adiabatic ionisation energies and affinities, 88 agree within 0.02 eV (about 0.2% of an ionisation energy, or 1% of an affinity), and 9 differ by over 0.1 eV. In 8 of those Psi4's total energies are the higher, as they would be if it stopped in a higher state. The median difference is 0.3 meV. ", "doubts": ["Some of these results are doubtful; see the notes after them."], "ionisation": {"vertical_ionisation_energy": {"eV": {"ωB97M-V": 11.93, "PBE0-D3(BJ)": 11.67, "r²SCAN-D4": 11.19, "B2GP-PLYP-D3(BJ)": 11.76, "CCSD(T)": 11.8}, "agreement": "They agree on its sign, and span 0.74 eV (6% of ωB97M-V's).", "of_which_eV": {"spin–orbit": -0.04}}, "adiabatic_ionisation_energy": {"eV": {"ωB97M-V": 11.46, "PBE0-D3(BJ)": 11.26, "r²SCAN-D4": 11.05, "B2GP-PLYP-D3(BJ)": 11.63, "CCSD(T)": 11.52}, "agreement": "They agree on its sign, and span 0.58 eV (5% of ωB97M-V's).", "of_which_eV": {"zero-point": 0.0, "spin–orbit": -0.03}}, "the_ion's_relaxation_from_the_neutral's_structure_in_ωB97M-V_eV": -0.47, "the_orbital_that_is_emptied_in_ωB97M-V": {"percent_on": {"Ir 5d": 60, "F 2p": 38}, "rms_radius_Å": 1.4, "without_that_electron_it_is_a": "doublet"}}, "attachment": {"vertical_electron_affinity": {"eV": {"ωB97M-V": 3.46, "PBE0-D3(BJ)": 3.31, "r²SCAN-D4": 2.99, "B2GP-PLYP-D3(BJ)": 3.11, "CCSD(T)": 3.25}, "agreement": "They agree on its sign, and span 0.47 eV (14% of ωB97M-V's).", "of_which_eV": {"spin–orbit": 0.07}}, "adiabatic_electron_affinity": {"eV": {"ωB97M-V": 4.21, "PBE0-D3(BJ)": 4.12, "r²SCAN-D4": 3.95, "B2GP-PLYP-D3(BJ)": 3.8, "CCSD(T)": 4.01}, "agreement": "They agree on its sign, and span 0.41 eV (10% of ωB97M-V's).", "of_which_eV": {"zero-point": 0.03, "spin–orbit": 0.01}}, "anion's_vertical_detachment_energy": {"eV": {"ωB97M-V": 4.72, "PBE0-D3(BJ)": 4.5, "r²SCAN-D4": 4.09, "B2GP-PLYP-D3(BJ)": 5.1, "CCSD(T)": 4.54}, "agreement": "They agree on its sign, and span 1.01 eV (21% of ωB97M-V's).", "of_which_eV": {"spin–orbit": -0.21}}, "the_ion's_relaxation_from_the_neutral's_structure_in_ωB97M-V_eV": -0.78, "the_extra_electron's_orbital_in_the_relaxed_anion_in_ωB97M-V": {"percent_on": {"O 2p": 66, "Ir 5d": 27, "F 2p": 6}, "rms_radius_Å": 1.4, "without_that_electron_it_is_a": "triplet"}}, "breaking": {"a_threshold_is": "The least energy that an electron has to bring, for two parts at rest in their lowest forms. An ion can appear later than that, since no barrier or rate of breaking is calculated, and attachment happens only at the molecule's resonances, which aren't calculated either. A negative threshold means that the step gives out energy. To break a bond into neutrals or an ion pair, an electron usually has to excite the molecule first, which can take several eV more than the energy given. Only the breaks that are listed were calculated, and another, such as one within a ligand or the loss of H2 or HX, may need less.", "breaks": [{"parts": [{"species": "IrF3", "name": "iridium trifluoride", "spins": {"IrF3": "triplet", "IrF3⁺": "doublet", "IrF3⁻": "quartet"}, "in_ωB97M-V_eV": {"adiabatic ionisation energy": 10.84, "adiabatic electron affinity": 2.95}}, {"species": "O", "name": "oxygen atom", "spins": {"O": "triplet", "O⁺": "quartet", "O⁻": "doublet"}, "in_ωB97M-V_eV": {"adiabatic ionisation energy": 13.79, "adiabatic electron affinity": 1.47}}], "thresholds": [{"bond dissociation energy at 0 K": "IrOF3 → IrF3 + O", "eV": {"ωB97M-V": 3.7, "PBE0-D3(BJ)": 3.86, "r²SCAN-D4": 4.43, "B2GP-PLYP-D3(BJ)": 4.36, "CCSD(T)": 4.12}, "agreement": "They agree on its sign, and span 0.73 eV (20% of ωB97M-V's).", "of_which_eV": {"zero-point": -0.11, "spin–orbit": -0.11}}, {"dissociative ionisation": "e⁻ + IrOF3 → IrF3⁺ + O + 2 e⁻", "eV": {"ωB97M-V": 14.54, "PBE0-D3(BJ)": 14.6, "r²SCAN-D4": 15.06, "B2GP-PLYP-D3(BJ)": 15.1, "CCSD(T)": 14.95}, "agreement": "They agree on its sign, and span 0.56 eV (4% of ωB97M-V's).", "of_which_eV": {"zero-point": -0.09, "spin–orbit": -0.36}, "dissociation_energy_of_IrOF3⁺_into_these_in_ωB97M-V_eV": 3.07}, {"dissociative ionisation": "e⁻ + IrOF3 → IrF3 + O⁺ + 2 e⁻", "eV": {"ωB97M-V": 17.48, "PBE0-D3(BJ)": 17.69, "r²SCAN-D4": 18.11, "B2GP-PLYP-D3(BJ)": 18.01, "CCSD(T)": 17.62}, "agreement": "They agree on its sign, and span 0.63 eV (4% of ωB97M-V's).", "of_which_eV": {"zero-point": -0.11, "spin–orbit": -0.11}, "dissociation_energy_of_IrOF3⁺_into_these_in_ωB97M-V_eV": 6.02}, {"dissociative attachment": "e⁻ + IrOF3 → IrF3⁻ + O", "eV": {"ωB97M-V": 0.75, "PBE0-D3(BJ)": 1.03, "r²SCAN-D4": 1.65, "B2GP-PLYP-D3(BJ)": 1.41, "CCSD(T)": 1.11}, "agreement": "They agree on its sign, and span 0.90 eV (120% of ωB97M-V's).", "of_which_eV": {"zero-point": -0.14, "spin–orbit": -0.05}, "dissociation_energy_of_IrOF3⁻_into_these_in_ωB97M-V_eV": 4.96}, {"dissociative attachment": "e⁻ + IrOF3 → IrF3 + O⁻", "eV": {"ωB97M-V": 2.23, "PBE0-D3(BJ)": 2.49, "r²SCAN-D4": 2.94, "B2GP-PLYP-D3(BJ)": 2.99, "CCSD(T)": 2.73}, "agreement": "They agree on its sign, and span 0.76 eV (34% of ωB97M-V's).", "of_which_eV": {"zero-point": -0.11, "spin–orbit": -0.11}, "dissociation_energy_of_IrOF3⁻_into_these_in_ωB97M-V_eV": 6.43}, {"ion pair": "e⁻ + IrOF3 → IrF3⁺ + O⁻ + e⁻", "eV": {"ωB97M-V": 13.07, "PBE0-D3(BJ)": 13.23, "r²SCAN-D4": 13.57, "B2GP-PLYP-D3(BJ)": 13.73, "CCSD(T)": 13.56}, "agreement": "They agree on its sign, and span 0.66 eV (5% of ωB97M-V's).", "of_which_eV": {"zero-point": -0.09, "spin–orbit": -0.36}}]}, {"parts": [{"species": "IrOF2", "name": "difluorooxoiridium", "spins": {"IrOF2": "doublet", "IrOF2⁺": "singlet", "IrOF2⁻": "triplet"}, "in_ωB97M-V_eV": {"adiabatic ionisation energy": 10.53, "adiabatic electron affinity": 2.97}}, {"species": "F", "name": "fluorine atom", "spins": {"F": "doublet", "F⁺": "triplet", "F⁻": "singlet"}, "in_ωB97M-V_eV": {"adiabatic ionisation energy": 17.43, "adiabatic electron affinity": 3.34}}], "thresholds": [{"bond dissociation energy at 0 K": "IrOF3 → IrOF2 + F", "eV": {"ωB97M-V": 2.83, "PBE0-D3(BJ)": 2.83, "r²SCAN-D4": 3.21, "B2GP-PLYP-D3(BJ)": 2.98, "CCSD(T)": 2.96}, "agreement": "They agree on its sign, and span 0.38 eV (13% of ωB97M-V's).", "of_which_eV": {"zero-point": -0.08, "spin–orbit": 0.09}}, {"dissociative ionisation": "e⁻ + IrOF3 → IrOF2⁺ + F + 2 e⁻", "eV": {"ωB97M-V": 13.37, "PBE0-D3(BJ)": 13.32, "r²SCAN-D4": 13.52, "B2GP-PLYP-D3(BJ)": 13.27, "CCSD(T)": 13.34}, "agreement": "They agree on its sign, and span 0.25 eV (2% of ωB97M-V's).", "of_which_eV": {"zero-point": -0.07, "spin–orbit": 0.06}, "dissociation_energy_of_IrOF3⁺_into_these_in_ωB97M-V_eV": 1.91}, {"dissociative ionisation": "e⁻ + IrOF3 → IrOF2 + F⁺ + 2 e⁻", "eV": {"ωB97M-V": 20.26, "PBE0-D3(BJ)": 20.26, "r²SCAN-D4": 20.73, "B2GP-PLYP-D3(BJ)": 20.35, "CCSD(T)": 20.29}, "agreement": "They agree on its sign, and span 0.47 eV (2% of ωB97M-V's).", "of_which_eV": {"zero-point": -0.08, "spin–orbit": 0.1}, "dissociation_energy_of_IrOF3⁺_into_these_in_ωB97M-V_eV": 8.8}, {"dissociative attachment": "e⁻ + IrOF3 → IrOF2⁻ + F", "eV": {"ωB97M-V": -0.14, "PBE0-D3(BJ)": -0.03, "r²SCAN-D4": 0.4, "B2GP-PLYP-D3(BJ)": 0.17, "CCSD(T)": 0.02}, "agreement": "They disagree on its sign, and span 0.54 eV (386% of ωB97M-V's).", "of_which_eV": {"zero-point": -0.11, "spin–orbit": 0.04}, "dissociation_energy_of_IrOF3⁻_into_these_in_ωB97M-V_eV": 4.06}, {"dissociative attachment": "e⁻ + IrOF3 → IrOF2 + F⁻", "eV": {"ωB97M-V": -0.5, "PBE0-D3(BJ)": -0.39, "r²SCAN-D4": -0.08, "B2GP-PLYP-D3(BJ)": -0.37, "CCSD(T)": -0.38}, "agreement": "They agree on its sign, and span 0.42 eV (84% of ωB97M-V's).", "of_which_eV": {"zero-point": -0.08, "spin–orbit": 0.1}, "dissociation_energy_of_IrOF3⁻_into_these_in_ωB97M-V_eV": 3.7}, {"ion pair": "e⁻ + IrOF3 → IrOF2⁺ + F⁻ + e⁻", "eV": {"ωB97M-V": 10.03, "PBE0-D3(BJ)": 10.1, "r²SCAN-D4": 10.23, "B2GP-PLYP-D3(BJ)": 9.91, "CCSD(T)": 9.99}, "agreement": "They agree on its sign, and span 0.32 eV (3% of ωB97M-V's).", "of_which_eV": {"zero-point": -0.07, "spin–orbit": 0.07}}]}], "notes": ["In ωB97M-V the lowest dissociative ionisation here is e⁻ + IrOF3 → IrOF2⁺ + F + 2 e⁻, at 13.37 eV. It's the lowest in the other methods too.", "In ωB97M-V the lowest dissociative attachment here is e⁻ + IrOF3 → IrOF2 + F⁻, at -0.50 eV. It's the lowest in the other methods too."]}, "structures": [{"species": "IrOF3", "spin": "singlet", "spins_relaxed": ["singlet", "triplet", "quintet"], "electronic_energies_of_other_low_spins_over_this_one_eV": {"triplet": {"ωB97M-V": 0.3, "PBE0-D3(BJ)": 0.16, "r²SCAN-D4": 0.04, "B2GP-PLYP-D3(BJ)": 0.36}}, "starts_relaxed": {"by the learned potential": 42, "by DFT": 16}, "in_ωB97X-D3(BJ)": {"parts": [{"part": "Ir", "count": 1, "Hirshfeld_charge_e": 0.7}, {"part": "O", "count": 1, "distances_Å": {"Ir–O": 1.631}, "Hirshfeld_charge_e": -0.09}, {"part": "F", "count": 2, "distances_Å": {"Ir–F": 1.87}, "Hirshfeld_charge_e": -0.21}, {"part": "F", "count": 1, "distances_Å": {"Ir–F": 1.838}, "Hirshfeld_charge_e": -0.18}], "angles_degrees": {"F–Ir–F": [82, 152], "F–Ir–O": [103, 148]}, "zero_point_energy_eV": 0.27, "harmonic_wavenumbers_cm⁻¹": "64 245 277 284 329 627 680 716 1135", "atoms_Å": "Ir 0.000 0.000 0.000; O -1.269 0.805 -0.634; F 0.217 0.802 1.675; F 1.825 -0.168 0.138; F 0.229 -1.428 -1.185"}}, {"species": "IrOF3⁺", "spin": "doublet", "⟨S²⟩_in_ωB97M-V": 0.77, "spins_relaxed": ["doublet", "quartet"], "starts_relaxed": {"by the learned potential": 26, "by DFT": 17}, "in_ωB97X-D3(BJ)": {"parts": [{"part": "Ir", "count": 1, "Hirshfeld_charge_e": 1.12, "Hirshfeld_spin": 0.51}, {"part": "O", "count": 1, "distances_Å": {"Ir–O": 1.636}, "Hirshfeld_charge_e": 0.03, "Hirshfeld_spin": 0.37}, {"part": "F", "count": 2, "distances_Å": {"Ir–F": 1.807}, "Hirshfeld_charge_e": -0.05, "Hirshfeld_spin": 0.04}, {"part": "F", "count": 1, "distances_Å": {"Ir–F": 1.826}, "Hirshfeld_charge_e": -0.05, "Hirshfeld_spin": 0.05}], "angles_degrees": {"F–Ir–F": [89, 120], "F–Ir–O": [110, 118]}, "zero_point_energy_eV": 0.267, "harmonic_wavenumbers_cm⁻¹": "141 162 192 209 260 727 760 768 1083", "atoms_Å": "Ir 0.000 0.000 0.000; O -1.196 0.714 -0.859; F -0.316 -0.416 1.730; F 1.696 0.150 -0.606; F 0.059 -1.785 -0.382"}}, {"species": "IrOF3⁻", "spin": "quartet", "⟨S²⟩_in_ωB97M-V": 3.77, "spins_relaxed": ["doublet", "quartet"], "electronic_energies_of_other_low_spins_over_this_one_eV": {"doublet": {"ωB97M-V": 0.01, "PBE0-D3(BJ)": 0.05, "r²SCAN-D4": 0.06, "B2GP-PLYP-D3(BJ)": -0.24}}, "starts_relaxed": {"by the learned potential": 48, "by DFT": 18}, "in_ωB97X-D3(BJ)": {"parts": [{"part": "Ir", "count": 1, "Hirshfeld_charge_e": 0.35, "Hirshfeld_spin": 1.86}, {"part": "O", "count": 1, "distances_Å": {"Ir–O": 1.76}, "Hirshfeld_charge_e": -0.36, "Hirshfeld_spin": 0.81}, {"part": "F", "count": 2, "distances_Å": {"Ir–F": 1.9}, "Hirshfeld_charge_e": -0.3, "Hirshfeld_spin": 0.12}, {"part": "F", "count": 1, "distances_Å": {"Ir–F": 1.963}, "Hirshfeld_charge_e": -0.39, "Hirshfeld_spin": 0.09}], "angles_degrees": {"F–Ir–F": [87, 175], "F–Ir–O": [93, 180]}, "zero_point_energy_eV": 0.236, "harmonic_wavenumbers_cm⁻¹": "129 212 237 268 297 541 603 613 912", "atoms_Å": "Ir 0.000 0.000 0.000; O -1.706 0.335 -0.275; F 0.120 1.282 1.398; F 1.902 -0.374 0.306; F 0.054 -1.317 -1.369"}}], "notes_on_the_results": {"doubts": ["ωB97M-V is 0.50 eV from CCSD(T) for e⁻ + IrOF3 → IrF3 + O⁻ (and over 0.35 eV for 4 more thresholds), so the main value is unsure.", "CCSD(T) is unsure, since its triples move it by 0.95 eV for e⁻ + IrOF3 → IrF3⁻ + O (and over 0.6 eV for 4 more thresholds).", "The spin–orbit shift, which is only rough for a transition metal's ions, is 0.36 eV for e⁻ + IrOF3 → IrF3⁺ + O⁻ + e⁻ (and over 0.3 eV for 1 more threshold).", "The methods disagree on the spin of IrOF3⁻: the doublet is lower in B2GP-PLYP-D3(BJ), by up to 0.24 eV. The relaxed IrOF3⁻ is taken as the quartet in every method.", "The methods disagree on the spin of IrF3⁺: the quartet is lower in PBE0-D3(BJ) and r²SCAN-D4, by up to 0.18 eV. The relaxed IrF3⁺ is taken as the doublet in every method.", "The doublet of IrF3⁻ lies too close to its quartet to be sure of its spin.", "In the reference determinant of CCSD(T), IrOF3⁺ at the neutral's structure is a mixture of spins (⟨S²⟩ is 0.99, against 0.75 for a pure doublet), which makes CCSD(T) and B2GP-PLYP-D3(BJ) less sure.", "In ωB97M-V, IrOF3 at the anion's structure is a mixture of spins (⟨S²⟩ is 2.25, against 2.00 for a pure triplet), and no energy is corrected for that."]}, "run_times": ["search over shapes, conformers and spins, with the learned potential OrbMol-v2, 2 runs (4 to 5 atoms): 27 s each on 4 vCPUs (AMD EPYC).", "ωB97X-D3(BJ) relaxations of a neutral species, with its vibrations, and its single points in four functionals and with spin–orbit coupling, and its ions at that structure, its Hartree–Fock orbitals and its dipole in small fields, in PySCF, 5 runs (1 to 5 atoms): 14 to 1,704 s each on 4 vCPUs (AMD EPYC, Intel Xeon).", "CCSD(T) in a quadruple-zeta basis, in PySCF, 18 runs (4 to 5 atoms): 120 to 2,656 s each on 16 vCPUs (AMD EPYC, Intel Xeon).", "search over the ions' shapes, conformers and spins, with the learned potential OrbMol-v2, 3 runs (4 to 5 atoms): 24 to 38 s each on 4 vCPUs (AMD EPYC).", "ωB97X-D3(BJ) relaxations of a cation, with its vibrations, and its single points in four functionals and with spin–orbit coupling, in PySCF, 5 runs (1 to 5 atoms): 7 to 1,215 s each on 4 vCPUs (AMD EPYC).", "ωB97X-D3(BJ) relaxations of an anion, with its vibrations, and its single points in four functionals and with spin–orbit coupling, in PySCF, 5 runs (1 to 5 atoms): 10 to 2,102 s each on 4 vCPUs (AMD EPYC).", "CCSD(T) in a quadruple-zeta basis, in PySCF, 6 runs (1 atoms): 5 to 10 s each on 4 vCPUs (AMD EPYC)."]}